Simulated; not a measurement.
{"formula": "MgNbF6", "space_group": "C2/m", "property": "Bader charges", "method": {"name": "r²SCAN, with Bader's analysis of the density", "program": "our DFT code", "known_error": "In our tests on over 100 crystals, our DFT code's and VASP's mean charges of an element differed by 0.01 e in the median, and by about 0.3 e at most, in perchlorates, where our DFT code's match a calculation with all the electrons."}, "notes": ["A Bader charge is not an oxidation state: in a salt it's usually smaller, and in an alloy it also counts how the atoms share the space.", "Our own script averages the atoms' charges, and gives any maximum of the density on a bond between two like atoms of a non-metal or metalloid to those atoms.", "The remaining notes are on the crystal's structure and ground state.", "r²SCAN can choose the wrong magnetic order, or give one to a crystal that really has none."], "caution": "The crystal's structure or ground state is in some doubt; see the notes after the results.", "structure": {"cell": {"a": 9.07, "b": 5.698, "c": 5.331, "beta": 122.88}, "sites": [["Mg", "2a", 0, 0, 0], ["Nb", "2d", 0, 0.5, 0.5], ["F", "4i", 0.252, 0, 0.1492], ["F", "8j", 0.0427, 0.2465, 0.2945]], "relaxed_in": "r²SCAN", "starting_structure": "a calculated one, made by putting other elements into a structure from the Materials Project or the Crystallography Open Database and relaxing it with the learned potential PET-OMat"}, "values": {"mean_charges_e": {"Mg": 1.81, "Nb": 2.77, "F": -0.76}, "mean_basin_volumes_Å3": {"Mg": 4.5, "Nb": 10.5, "F": 15.9}}, "ground_state": {"method": "r²SCAN", "program": "our DFT code", "energy_above_hull_meV_per_atom": 11, "magnetic_order": "ferromagnetic", "kind_of_order_is_decided_in_this_method": false}, "notes_on_the_results": {"notes": ["The basins leave out 5% of the cell, where the density is under 0.001 electrons per bohr³.", "The remaining notes are on the crystal's structure and ground state.", "The crystal's relaxation began in space group Fm-3m with 8 atoms in the primitive cell, and didn't keep that symmetry.", "The magnetic order is undecided, since the lowest states are too close to rank with confidence.", "Without a U, the gap in r²SCAN of a compound with moments on an open d shell can be several times too narrow."]}, "run_times": {"this_property": ["Our DFT code, r²SCAN single point with Bader charges (32 atoms, 96 k-points, spin-polarised): 52 s on 16 vCPUs (AMD EPYC)."]}}